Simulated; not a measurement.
{"material": "amorphous SiO₂/largely crystalline HfO₂ with an oxide layer of 75% Sr and 25% Nb", "family": "dipole layers between amorphous silica and largely crystalline hafnia", "design": {"dopant": "Nb", "codopant": "Sr", "share": 75}, "added_cations_1e14_per_cm2": {"Nb": 1.81, "Sr": 5.44}, "method": "Learned potentials made this structure. NEP89 quenched the two films, and PET-MAD relaxed them, and then, with every mass set to 25 u, melted the middle of the stack at 5000 K, held it at 3200 K for 4.5 ps, cooled it to 1400 K in 9 ps and then to 100 K, and relaxed it. r²SCAN at 500 eV (PAW, Γ point, dipole correction) then relaxed it for up to 12 steps, towards 0.12 eV/Å. Atoms tagged 0 stayed where the potentials put them, and those tagged 2 moved as one body. The undoped stacks' and crystalline oxides' values were calculated beforehand in the DFT code, with the same PAW files. A threshold shift is the vacuum step of a blank, which is the same stack with a layer of HfO₂, less this stack's.", "check_against_measurements": "This method missed its check: for six elements, differences between mean shifts were 0.32 V off, where 0.25 was allowed and predicting no change gives 0.44. That supports a large change's direction, and not its size. The other quantities are unchecked. No measured shift was compared for Nb. Measured with Sr alone, in other stacks: the most negative of five caps of unknown dose (Kirsch et al., Applied Physics Letters, 2008), whose shifts were 0.25 to 0.6 V in size (Sivasubramani et al., VLSI Symposium 2007).", "limits": "There is no silicon channel, gate metal or fixed charge, and the layer was put at the interface by hand. The potentials have no explicit long-range electrostatics. PET-MAD's energies favour large dipoles more than r²SCAN's do, so it probably exaggerates differences between layers. The slab's free faces can set its gap. The melt's height is fixed by an assumed volume for each oxide, which the added thickness mostly repeats.", "note": "This is one small glass. Its step scatters from glass to glass by 0.6 to 1.2 V, depending on the layer, so only the mean of many is a prediction. A state's shares are as the DFT code divides it among the atoms, and another division would give other shares.", "zero_of_the_shifts": "The blank only adds HfO₂ to HfO₂, which should shift nothing, yet its vacuum step lies 0.26 ± 0.05 V from that of the stack with no layer, for an unknown cause. So the zero of these shifts is unsure by about that much, and those from the blank were mostly more negative than the measured ones.", "threshold_shift_of_all_cells_V": {"mean": -0.974, "standard_error": 0.083, "cells": 128, "mean_from_the_stack_with_no_layer": -0.709}, "r2SCAN": {"vacuum_step_hafnia_less_silica_eV": 0.105, "slab_gap_eV": 3.707, "highest_filled_state_shares": {"O": 0.94, "Si": 0.01, "Hf": 0.04, "Sr": 0.02, "Nb": 0.0}, "lowest_empty_state_shares": {"O": 0.35, "Si": 0.03, "Hf": 0.0, "Sr": 0.03, "Nb": 0.59}, "threshold_shift_V": -1.698, "largest_force_left_eV_per_angstrom": 2.252, "dopants": {"Nb": {"effective_coordination_number": 4.12, "oxygen_bond_angstrom": 1.878, "share_of_its_oxygens_on_Si": 0.4, "share_of_its_oxygens_on_Hf": 0.4}, "Sr": {"effective_coordination_number": 5.11, "oxygen_bond_angstrom": 2.509, "share_of_its_oxygens_on_Si": 0.48, "share_of_its_oxygens_on_Hf": 0.44}}, "Si_O_Si_bridges": 45, "oxygens_on_one_Si": 7, "O_O_bonds": 0}, "structure_from_the_learned_potentials": {"cell_angstrom": [10.5, 10.5, 29.0], "elements": "O O O Si O O Si O O Si Si Si O O Si Si O Si O Si O Si Si Si O O Si O Si O O O Si Si O O Si O O Si O O Si O O O O O O O O O O Si O Si Si O O Si O O O O O O O O Si O O O O O O O Hf Hf Hf Hf Hf Hf O Hf O Hf O O O O Hf O Hf O O O Hf O O Hf O O O O O O Hf Hf O O O O Hf Hf O O O O O O O O O O Hf O O O O O Hf Hf Hf Hf O Hf O Hf O O O O O Hf Sr Nb O Sr O O O O O Sr Nb O O O O O Sr Sr Sr", "tags": "1001000010000011101111011111001000101000010000101111001100011000011101012112222121111112122211222211221111112121212121112122212122112222121212211111111111111111111", "positions_angstrom": [[8.591, 0.768, 11.026], [1.394, 6.51, 7.378], [8.62, 4.161, 5.121], [2.627, 9.3, 12.663], [8.257, 10.079, 8.66], [5.277, 7.773, 5.592], [3.845, 8.242, 6.16], [9.301, 0.424, 6.559], [4.966, 8.573, 9.879], [4.896, 7.31, 8.871], [1.675, 0.043, 8.746], [8.517, 4.153, 8.248], [9.757, 8.275, 7.292], [2.667, 0.768, 7.709], [8.273, 9.855, 10.319], [8.534, 1.518, 12.45], [2.577, 0.442, 12.509], [6.628, 7.547, 6.446], [4.403, 5.999, 9.584], [3.1, 1.433, 11.114], [3.764, 2.311, 9.672], [9.18, 5.175, 11.214], [4.367, 3.67, 6.163], [5.504, 8.473, 11.375], [9.619, 9.004, 10.618], [0.096, 4.291, 10.984], [5.874, 2.675, 11.414], [1.502, 8.416, 11.732], [2.022, 5.938, 5.995], [6.277, 7.185, 8.013], [3.25, 5.471, 12.111], [3.202, 4.806, 6.029], [3.911, 0.792, 6.698], [8.727, 9.536, 7.21], [6.31, 2.467, 9.81], [3.847, 7.892, 7.764], [0.16, 7.832, 10.997], [3.892, 2.138, 5.74], [4.679, 3.568, 7.753], [0.535, 7.675, 8.098], [0.061, 2.708, 6.289], [2.662, 6.112, 15.424], [7.195, 4.681, 5.791], [7.486, 8.92, 6.378], [1.434, 8.998, 8.342], [0.747, 5.16, 5.278], [6.73, 0.399, 16.3], [3.81, 9.864, 5.918], [0.453, 7.035, 9.586], [6.976, 9.242, 11.182], [9.786, 6.671, 11.722], [1.984, 2.663, 11.465], [7.202, 4.192, 7.329], [10.064, 4.243, 5.94], [4.626, 1.698, 11.85], [4.903, 5.593, 12.233], [5.148, 2.332, 8.681], [7.341, 6.294, 5.73], [0.371, 0.977, 8.545], [0.652, 3.314, 12.158], [2.371, 0.238, 10.176], [2.702, 7.331, 5.406], [9.688, 4.899, 7.391], [8.979, 2.593, 8.365], [5.714, 4.137, 5.313], [4.252, 8.943, 12.348], [1.12, 4.195, 13.443], [8.475, 4.925, 9.707], [9.943, 1.676, 7.413], [5.523, 4.238, 11.612], [5.21, 1.019, 7.694], [5.786, 6.937, 11.892], [10.037, 0.827, 23.879], [10.037, 1.823, 19.991], [6.54, 9.6, 20.214], [1.288, 3.22, 21.864], [3.04, 4.637, 22.345], [1.288, 1.974, 23.451], [8.294, 7.219, 23.455], [10.188, 5.535, 18.219], [6.54, 4.638, 22.344], [8.324, 3.053, 19.726], [3.254, 0.652, 16.364], [8.3, 8.333, 19.785], [9.868, 7.115, 19.492], [3.06, 0.404, 18.295], [8.286, 4.556, 18.266], [8.299, 8.468, 21.872], [1.362, 4.303, 18.205], [1.29, 5.748, 22.064], [10.041, 9.883, 22.357], [1.291, 8.469, 21.871], [1.271, 2.918, 19.724], [6.583, 5.892, 16.349], [10.044, 8.516, 23.834], [3.039, 8.517, 23.827], [8.289, 1.972, 23.449], [3.037, 3.27, 23.82], [6.708, 7.129, 19.448], [6.382, 5.504, 18.231], [10.038, 3.268, 23.825], [4.788, 0.499, 22.061], [10.078, 9.617, 20.173], [3.277, 3.265, 14.751], [3.062, 7.045, 20.077], [3.04, 9.565, 20.141], [4.774, 8.225, 19.683], [3.028, 5.584, 18.639], [4.791, 5.752, 22.056], [1.473, 6.835, 18.159], [6.537, 3.269, 23.815], [3.064, 4.352, 20.232], [3.037, 9.886, 22.354], [6.598, 0.389, 18.537], [3.044, 6.075, 23.873], [6.482, 4.357, 20.162], [8.291, 0.495, 22.065], [10.077, 4.346, 20.175], [1.214, 1.541, 18.127], [3.054, 1.847, 19.842], [3.039, 0.829, 23.876], [8.283, 9.515, 18.172], [1.287, 0.497, 22.066], [4.786, 3.225, 21.861], [6.539, 9.886, 22.353], [6.608, 1.828, 20.023], [6.541, 6.075, 23.872], [1.319, 9.504, 18.154], [8.295, 3.22, 21.863], [8.292, 5.748, 22.061], [10.058, 0.404, 18.473], [4.839, 2.932, 19.766], [4.788, 1.975, 23.445], [4.792, 7.221, 23.451], [10.04, 6.073, 23.877], [10.041, 4.635, 22.349], [9.985, 10.464, 16.23], [1.291, 7.22, 23.456], [4.71, 4.238, 18.141], [6.542, 8.517, 23.825], [4.842, 9.543, 18.205], [4.79, 8.474, 21.869], [6.537, 0.828, 23.874], [1.346, 8.234, 19.716], [5.036, 2.229, 15.934], [8.263, 10.199, 15.489], [4.945, 1.576, 18.201], [0.968, 8.009, 16.049], [8.433, 0.592, 13.799], [4.591, 6.813, 18.074], [9.898, 6.171, 16.413], [8.359, 4.758, 12.482], [7.118, 2.311, 12.406], [2.575, 4.637, 9.752], [2.879, 4.895, 14.08], [2.242, 9.032, 14.199], [8.332, 1.598, 18.189], [7.973, 8.481, 15.064], [10.006, 2.247, 12.644], [4.873, 5.522, 13.891], [8.279, 5.962, 14.615], [1.656, 1.096, 14.792], [4.891, 7.429, 15.662]]}, "structure_after_r2SCAN": {"cell_angstrom": [10.5, 10.5, 29.0], "elements": "O O O Si O O Si O O Si Si Si O O Si Si O Si O Si O Si Si Si O O Si O Si O O O Si Si O O Si O O Si O O Si O O O O O O O O O O Si O Si Si O O Si O O O O O O O O Si O O O O O O O Hf Hf Hf Hf Hf Hf O Hf O Hf O O O O Hf O Hf O O O Hf O O Hf O O O O O O Hf Hf O O O O Hf Hf O O O O O O O O O O Hf O O O O O Hf Hf Hf Hf O Hf O Hf O O O O O Hf Sr Nb O Sr O O O O O Sr Nb O O O O O Sr Sr Sr", "tags": "1001000010000011101111011111001000101000010000101111001100011000011101012112222121111112122211222211221111112121212121112122212122112222121212211111111111111111111", "positions_angstrom": [[8.605, 0.872, 10.883], [1.394, 6.51, 7.378], [8.62, 4.161, 5.121], [2.752, 9.201, 12.577], [8.257, 10.079, 8.66], [5.277, 7.773, 5.592], [3.845, 8.242, 6.16], [9.301, 0.424, 6.559], [5.029, 8.621, 9.793], [4.896, 7.31, 8.871], [1.675, 0.043, 8.746], [8.517, 4.153, 8.248], [9.757, 8.275, 7.292], [2.667, 0.768, 7.709], [8.338, 9.898, 10.299], [8.549, 1.567, 12.34], [2.588, 0.356, 12.544], [6.628, 7.547, 6.446], [4.456, 6.016, 9.657], [3.109, 1.373, 11.138], [3.798, 2.28, 9.683], [9.289, 5.13, 11.08], [4.367, 3.67, 6.163], [5.611, 8.519, 11.272], [9.673, 9.045, 10.634], [0.226, 4.294, 10.838], [5.868, 2.684, 11.358], [1.538, 8.415, 11.642], [2.022, 5.938, 5.995], [6.277, 7.185, 8.013], [3.189, 5.464, 11.904], [3.202, 4.806, 6.029], [3.911, 0.792, 6.698], [8.727, 9.536, 7.21], [6.332, 2.449, 9.775], [3.847, 7.892, 7.764], [0.171, 7.825, 10.983], [3.892, 2.138, 5.74], [4.679, 3.568, 7.753], [0.535, 7.675, 8.098], [0.061, 2.708, 6.289], [2.824, 5.748, 15.512], [7.195, 4.681, 5.791], [7.486, 8.92, 6.378], [1.434, 8.998, 8.342], [0.747, 5.16, 5.278], [6.616, -0.284, 15.535], [3.81, 9.864, 5.918], [0.425, 7.029, 9.566], [7.059, 9.278, 11.142], [9.78, 6.632, 11.67], [2.005, 2.598, 11.422], [7.202, 4.192, 7.329], [10.064, 4.243, 5.94], [4.635, 1.687, 11.874], [4.833, 5.646, 11.953], [5.148, 2.332, 8.681], [7.341, 6.294, 5.73], [0.371, 0.977, 8.545], [0.691, 3.319, 12.074], [2.391, 0.213, 10.167], [2.702, 7.331, 5.406], [9.688, 4.899, 7.391], [8.979, 2.593, 8.365], [5.714, 4.137, 5.313], [4.418, 9.088, 12.22], [1.194, 4.128, 13.369], [8.498, 4.99, 9.636], [9.943, 1.676, 7.413], [5.512, 4.237, 11.476], [5.21, 1.019, 7.694], [5.83, 6.962, 11.728], [10.06, 0.618, 23.036], [10.067, 1.658, 19.136], [6.597, 9.448, 19.35], [1.31, 3.011, 21.02], [3.063, 4.428, 21.501], [1.31, 1.765, 22.607], [8.316, 7.01, 22.611], [10.177, 5.306, 17.459], [6.562, 4.429, 21.5], [8.31, 2.845, 18.877], [3.201, 0.237, 15.559], [8.303, 8.139, 18.956], [9.813, 6.897, 18.728], [3.109, 0.176, 17.518], [8.259, 4.32, 17.42], [8.322, 8.259, 21.028], [1.341, 4.071, 17.321], [1.312, 5.538, 21.22], [10.063, 9.674, 21.514], [1.314, 8.26, 21.027], [1.333, 2.76, 18.886], [6.653, 6.261, 15.82], [10.066, 8.306, 22.99], [3.062, 8.308, 22.984], [8.312, 1.763, 22.606], [3.06, 3.061, 22.976], [6.701, 6.928, 18.823], [6.395, 5.402, 17.486], [10.061, 3.059, 22.981], [4.811, 0.29, 21.217], [10.056, 9.414, 19.368], [3.476, 3.13, 14.364], [3.037, 6.841, 19.257], [3.062, 9.369, 19.34], [4.752, 8.005, 18.936], [3.017, 5.421, 17.693], [4.813, 5.542, 21.212], [1.37, 6.638, 17.435], [6.559, 3.059, 22.971], [3.043, 4.156, 19.344], [3.06, 9.676, 21.51], [6.555, 0.196, 17.688], [3.066, 5.865, 23.029], [6.525, 4.148, 19.358], [8.314, 0.286, 21.221], [10.09, 4.142, 19.337], [1.28, 1.382, 17.269], [3.11, 1.649, 19.0], [3.061, 0.62, 23.032], [8.398, 9.253, 17.222], [1.309, 0.288, 21.222], [4.809, 3.016, 21.017], [6.561, 9.677, 21.509], [6.597, 1.649, 19.136], [6.563, 5.866, 23.028], [1.343, 9.324, 17.425], [8.317, 3.011, 21.019], [8.314, 5.539, 21.217], [10.135, 0.213, 17.722], [4.854, 2.779, 18.868], [4.81, 1.766, 22.601], [4.815, 7.012, 22.607], [10.062, 5.864, 23.033], [10.063, 4.426, 21.505], [10.192, 10.369, 15.586], [1.313, 7.011, 22.612], [4.762, 4.134, 17.338], [6.564, 8.308, 22.981], [4.818, 9.324, 17.424], [4.813, 8.264, 21.025], [6.559, 0.619, 23.03], [1.339, 8.005, 18.943], [5.063, 1.322, 14.608], [8.428, 9.862, 15.095], [4.971, 1.408, 17.232], [0.756, 7.878, 15.381], [8.441, 0.538, 13.571], [4.621, 6.671, 17.396], [9.933, 5.88, 15.647], [8.502, 4.474, 12.248], [7.071, 2.283, 12.376], [2.594, 4.589, 9.678], [3.021, 4.814, 13.948], [2.636, 8.446, 13.977], [8.331, 1.31, 17.3], [8.634, 8.31, 14.382], [10.041, 2.252, 12.54], [4.85, 5.6, 13.615], [8.151, 5.91, 14.117], [1.375, 1.529, 14.762], [4.791, 7.859, 15.317]]}, "run_times": ["melt and quench of 2 cells with the learned potential PET-MAD, 64 runs (163 atoms): 3,030 to 8,620 s each on 4 vCPUs (AMD EPYC, Intel Xeon).", "r²SCAN relaxation, 128 runs (163 atoms): 146 to 1,236 s each on 16 vCPUs (AMD EPYC, Intel Xeon).", "HSE06 single point, 4 runs (163 atoms): 432 to 804 s each on 16 vCPUs (AMD EPYC)."]}